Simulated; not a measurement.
{"formula": "BaAg3Sb2", "space_group": "C2/m", "property": "relaxed structure and formation energy", "method": {"name": "r²SCAN+rVV10", "program": "dft"}, "notes": ["A learned potential took the relaxation's first steps, and DFT finished it. No distortion of lower symmetry was looked for, except any that an order of spins or orbitals brings, so the crystal may be unstable against one.", "The values with spin–orbit coupling rest on a further run, with no atom moved. All the others leave it out.", "The hull is built from a list of measured and predicted phases of these elements, in the same method. Most of those were relaxed by a learned potential and then loosely by DFT, which in a few left the potential's cell as it was.", "In our tests the cohesive energies of 22 transition metals missed by 0.4 eV per atom on average, and a compound carries its elements' errors in proportion.", "The states at the Fermi level are averaged over about 0.1 eV.", "A label such as Ag1 counts that element's sites, in the structure's order.", "The formation energy is relative to bcc Ba, fcc Ag and rhombohedral Sb.", "Our list of phases has no other structure of this formula, so none was compared."], "structure": {"cell": {"a": 17.511, "b": 4.648, "c": 8.31, "beta": 114.95}, "sites": [["Ba", "4i", 0.1457, 0, 0.0712], ["Ag", "4i", 0.0411, 0, 0.3873], ["Ag", "4i", 0.3057, 0, 0.538], ["Ag", "4i", 0.4101, 0, 0.3499], ["Sb", "4i", 0.1935, 0, 0.698], ["Sb", "4i", 0.4768, 0, 0.808]], "relaxed_in": "r²SCAN+rVV10", "before_relaxation": {"source": "a calculated one from the Alexandria database", "space_group": "C2/m", "cell": {"a": 17.8, "b": 4.685, "c": 8.459, "beta": 114.95}, "sites": [["Ba", "4i", 0.1447, 0, 0.0688], ["Ag", "4i", 0.0439, 0, 0.3903], ["Ag", "4i", 0.3073, 0, 0.5417], ["Ag", "4i", 0.4093, 0, 0.3491], ["Sb", "4i", 0.1949, 0, 0.6986], ["Sb", "4i", 0.478, 0, 0.8074]]}}, "values": {"formation_energy_eV_per_atom": -0.458, "energy_above_hull_meV_per_atom": 28, "cohesive_energy_eV_per_atom": 3.35, "band_gap_eV": 0.0, "states_at_fermi_level_per_eV_per_atom": 0.22, "unenhanced_sommerfeld_coefficient_mJ_per_K2_per_mol_of_atoms": 0.51, "density_g_per_cm3": 7.63, "volume_Å3_per_atom": 25.55, "magnetic_order": "none", "formation_energy_with_spin_orbit_eV_per_atom": -0.458, "band_gap_with_spin_orbit_eV": 0.0, "states_at_fermi_level_with_spin_orbit_per_eV_per_atom": 0.22, "dimensions_of_bonding": 3, "is_polar": false, "nearest_neighbours_Å": {"Ag–Sb": 2.78, "Ba–Sb": 3.53}, "neighbours": {"Ba": "7 Sb at 3.53 to 3.67 Å and 7 Ag at 3.70 to 3.96 Å", "Ag1": "3 Sb (2 at 2.78 and 1 at 2.82 Å), 7 Ag at 2.80 to 3.40 Å and 2 Ba at 3.78 and 3.84 Å", "Ag2": "4 Sb (1 at 2.80, 1 at 2.89 and 2 at 3.05 Å), 5 Ag (1 at 2.86, 2 at 2.93 and 2 at 3.40 Å) and 3 Ba (1 at 3.70 and 2 at 3.79 Å)", "Ag3": "3 Sb (1 at 2.80 and 2 at 2.87 Å), 6 Ag at 2.86 to 3.19 Å and 2 Ba at 3.96 Å [1 more Sb at 3.48 Å]", "Sb1": "6 Ag at 2.80 to 3.05 Å and 3 Ba (2 at 3.53 and 1 at 3.54 Å)", "Sb2": "4 Ag (2 at 2.78, 1 at 2.80 and 1 at 2.89 Å), 1 Sb at 2.94 Å and 4 Ba (2 at 3.58 and 2 at 3.67 Å) [1 more Ag at 3.48 Å]"}, "lowest_mixture_of_other_formulas": [{"formula": "BaAg2Sb2", "space_group": "C2/m", "share_of_atoms": 0.833, "formation_energy_eV_per_atom": -0.583, "structure_is_from": "our own calculations"}, {"formula": "Ag", "share_of_atoms": 0.167}], "energy_above_that_mixture_meV_per_atom": 28}, "notes_on_the_results": {"notes": ["The relaxed crystal is itself among the listed phases, one from Alexandria.", "No lower state came from starting with parallel spins.", "Its electrons could fill whole bands, but these overlap the next by at least 1.22 eV."], "on_the_method": {"known_error": "On compounds with a large volume per atom in our tests, it missed measured formation enthalpies by 0.06 eV per atom and volumes by 1.7% on average. Its competing phases and elements may have used any of our builds. Put on one zero, their energies agreed within 0.13 meV per atom in nine of ten, but about one magnetic run in fifty ended in another state."}}, "run_times": {"relaxation_and_ground_state": ["The learned potential PET-MAD, first guess at the structure, which DFT may not use (12 atoms): 12 s on 4 vCPUs (Intel Xeon).", "r²SCAN+rVV10 single point, 5 runs (12 atoms): from 9 s (120 k-points, light settings) to 26 s (120 k-points, spin-polarised, light settings) on 4 vCPUs, summing to 93 s.", "r²SCAN+rVV10 relaxation (12 atoms, 135 k-points, 5 steps): 49 s on 4 vCPUs (AMD EPYC).", "r²SCAN+rVV10 single point with band energies (12 atoms, 160 k-points, bands at 214 k-points): 71 s on 4 vCPUs (Intel Xeon 6975P-C).", "r²SCAN+rVV10 single point with density of states (12 atoms, 80 k-points, 640-point k-mesh for the density of states): 50 s on 4 vCPUs (Intel Xeon 6975P-C).", "r²SCAN+rVV10+SOC single point with density of states (12 atoms, 80 k-points, 640-point k-mesh for the density of states): 34 s on 16 vCPUs (AMD EPYC 9R45).", "Together these used 27 vCPU-minutes."]}}